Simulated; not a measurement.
{"formula": "CaLaRh5As2", "space_group": "P4/mmm", "property": "plasma frequency and Fermi velocity", "method": {"name": "r²SCAN", "program": "The DFT code and BoltzTraP2 26.3.1", "known_error": "In our tests on 28 metals, its plasma frequencies missed the measured ones by 13% in the median and were mostly too high, most of all in the magnets Fe and FeSn, at 1.7 and 2.6 times the measured."}, "notes": ["BoltzTraP2 interpolated the bands from 312 irreducible k-points. The sums over the Fermi surface are at 300 K, without spin–orbit coupling. The plasma frequency is Drude's, unscreened. All electrons are taken to have one mean free path λ, which isn't calculated. Correlations that make electrons heavier are left out."], "structure": {"cell": {"a": 4.2, "c": 9.089}, "sites": [["Ca", "1a", 0, 0, 0], ["La", "1b", 0, 0, 0.5], ["Rh", "1d", 0.5, 0.5, 0.5], ["Rh", "4i", 0, 0.5, 0.2651], ["As", "2h", 0.5, 0.5, 0.1461]], "relaxed_in": "r²SCAN", "starting_structure": "a calculated one from the Alexandria database"}, "values": {"plasma_frequency_eV": 3.8, "rms_fermi_velocity_1e5_m_per_s": 4.79, "resistivity_times_mean_free_path_1e-16_ohm_m2": 18.5, "lowest_plasma_frequency_eV": 3.47, "highest_plasma_frequency_eV": 3.96, "resistivity_times_mean_free_path_along_best_axis_1e-16_ohm_m2": 16.6, "resistivity_times_mean_free_path_along_worst_axis_1e-16_ohm_m2": 24.1}, "ground_state": {"method": "r²SCAN", "program": "dft", "energy_above_hull_meV_per_atom": 58, "magnetic_order": "none"}, "notes_on_the_results": {"notes": ["The plasma frequency is 3.96 eV in the ab plane and 3.47 along c, with a root mean square of 3.80. On their own k-mesh, these sums have 0.43 states per eV and atom at the Fermi level.", "The resistivity times λ is 16.6 × 10⁻¹⁶ Ω m² in the ab plane and 24.1 along c, with a harmonic mean of 18.5."]}, "run_times": {"this_property": ["r²SCAN single point with band energies, 2 runs (9 atoms, 294 k-points): 16 s (bands at 60 k-points) and 26 s (bands at 126 k-points) on 4 vCPUs (AMD EPYC).", "r²SCAN single point with band energies, 3 runs (9 atoms, 294 k-points): from 13 s (bands at 312 k-points) to 19 s (bands at 320 k-points) on 16 vCPUs (AMD EPYC), summing to 48 s.", "BoltzTraP2, band interpolation and Boltzmann transport, 3 runs (9 atoms, 6 bands): from 7 s (60 irreducible k-points) to 8 s (126 irreducible k-points) on 4 vCPUs (AMD EPYC), summing to 22 s.", "Together these used 17 vCPU-minutes."]}}